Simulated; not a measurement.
{"formula": "Ag3NpCl8", "space_group": "R-3m", "property": "electric field gradients and quadrupole couplings", "method": {"name": "r²SCAN+rVV10", "program": "dft", "known_error": "In our tests on 74 crystals, none a known magnet or with a U, 83 quadrupole couplings lay typically 10% from the measured ones, but small ones can be far off, and in four salts with nearly degenerate d orbitals Fe's Mössbauer splittings were mostly 1.6 to 3 times too large."}, "notes": ["The gradients are for atoms at rest. Vzz is the tensor's principal value of largest size. A coupling is the size of eQVzz/h, for the isotope's tabulated quadrupole moment Q (Stone, IAEA, INDC(NDS)-0833, 2021). A site's number counts its element's sites in the structure's order.", "Spin–orbit coupling is left out, which can move the gradients at and beside Np. In our tests it moved some heavy elements' by next to nothing, and Bi's in Bi₂Se₃ by over half.", "The remaining notes are on the crystal's structure and ground state.", "A partly filled 5f shell has several states in r²SCAN, and a calculation can end in one that is up to 0.1 eV per atom above the lowest, with another gap and another ranking of the magnetic orders.", "The ground state's moments on neptunium are the spins alone, without the orbital moments that spin–orbit coupling brings. The real moments on neptunium, and their order, may be quite different, or they may vanish.", "Without a U, r²SCAN+rVV10 can turn an insulating oxide or halide with moments into a metal.", "r²SCAN+rVV10 can give a metal moments that are too large, or that the real one lacks, and can choose the wrong order."], "caution": "Some of these results are doubtful; see the notes after them.", "values": {"sites": {"Ag": {"Vzz_1e21_V_per_m2": -4.37, "asymmetry": 0.43}, "Np": {"Vzz_1e21_V_per_m2": null}, "Cl1": {"Vzz_1e21_V_per_m2": -10.1, "asymmetry": 0.21, "isotope": "35Cl", "quadrupole_coupling_size_MHz": 19.9, "highest_NQR_line_MHz": 10.0}, "Cl2": {"Vzz_1e21_V_per_m2": -2.27, "asymmetry": 0.44, "isotope": "35Cl", "quadrupole_coupling_size_MHz": 4.49, "highest_NQR_line_MHz": 2.32}}}, "structure": {"cell": {"a": 7.829, "c": 17.164}, "sites": [["Ag", "9d", 0.5, 0, 0.5], ["Np", "3b", 0, 0, 0.5], ["Cl", "6c", 0, 0, 0.2334], ["Cl", "18h", 0.1559, 0.8441, 0.5894]], "relaxed_in": "r²SCAN+rVV10", "starting_structure": "a calculated one from the Alexandria database"}, "ground_state": {"method": "r²SCAN+rVV10", "program": "dft", "energy_above_hull_meV_per_atom": 26, "magnetic_order": "antiferromagnetic", "kind_of_order_is_decided_in_this_method": false}, "notes_on_the_results": {"notes": ["In 10²¹ V/m², Vzz comes out as −8.03 (asymmetry 0.09) at Np. That isn't given as a value, since the f shell may be partly filled, and this calculation can't be relied on for which of its orbitals are filled.", "By Löwdin's projections, Cl1's p orbital along the axis of Vzz holds 1.92 electrons, and the two across it 1.78 each on average; Cl2's p orbital along the axis of Vzz holds 1.83 electrons, and the two across it 1.77 each on average. These counts move charge from anions to cations, so they compare only between sites with like neighbours, and to about 0.03 electron. In our tests an imbalance of under 0.2 electron followed the gradient poorly.", "At Ag, a coarser mesh of k-points may change the gradient by up to a quarter, or by 0.04 × 10²¹ V/m² where it is small.", "The gradients are those of the magnetic state, whose order, uneven filling of the orbitals or slight distortion can give a site a gradient or an asymmetry that the structure's symmetry forbids. Where it makes a site's atoms differ, the largest is given. Vzz runs from −10.1 to −8.5 at Cl1, from −2.27 to −2.10 at Cl2 and from −4.37 to −2.10 at Ag. An NQR line leaves out the hyperfine field of that order, which would split it.", "The remaining notes are on the crystal's structure and ground state.", "The magnetic order is undecided, since the orders that were compared may have ended in different structures or states.", "In its magnetic order, a distortion strains the crystal by up to 0.3% and shifts atoms by up to 0.04 Å, which is averaged out in the structure that is given.", "The ground state's Fermi level lies about 0.1 eV below a gap of about 1.1 eV, with 4 holes between them for every 48 atoms. r²SCAN puts the filled 5f levels of neptunium too high and the empty ones too low, which can close a gap."]}, "run_times": {"this_property": ["r²SCAN+rVV10 single point with electric field gradients, 2 runs (48 atoms, spin-polarised): 5.8 min (48 k-points) and 9.8 min (96 k-points) on 16 vCPUs (Intel Xeon).", "r²SCAN+rVV10 single point (48 atoms, 128 k-points, spin-polarised): 50 min on 16 vCPUs (Intel Xeon).", "Together these used 17 vCPU-hours."]}}